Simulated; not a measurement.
{"formula": "SrAl4O7", "space_group": "C2/c", "property": "self-trapping of a carrier as a small polaron", "of": {"carrier": "electron"}, "method": {"name": "r²SCAN supercell at one k-point, searched from several distortions in PBEsol, with the carrier's self-interaction avoided by taking its energy from an orbital of the distorted, neutral cell and its forces from a run with a twentieth of it", "program": "VASP 6.6.1, with our DFT code for the permittivities", "known_error": "In 34 cases in oxides and halides, of which only three were free holes, it agreed with measurement on whether a carrier traps itself."}, "notes": ["A starting distortion around a single atom was calculated for Al, and for no other element.", "Only a few of the crystal's bonds and sites were distorted, so a trap elsewhere isn't ruled out.", "The remaining notes are on the crystal's structure and ground state.", "The gap in r²SCAN is typically 20 to 30% too narrow, by our tests."], "values": {"trapping_energy_eV": 0.0}, "structure": {"cell": {"a": 13.059, "b": 9.03, "c": 5.549, "beta": 106.18}, "sites": [["Sr", "4e", 0, 0.1894, 0.25], ["Al", "8f", 0.1215, 0.4402, 0.7654], ["Al", "8f", 0.1685, 0.0867, 0.7942], ["O", "4e", 0, 0.475, 0.25], ["O", "8f", 0.119, 0.0377, 0.045], ["O", "8f", 0.1249, 0.259, 0.6704], ["O", "8f", 0.1903, 0.445, 0.0971]], "relaxed_in": "r²SCAN", "starting_structure": "a measured one from the Crystallography Open Database"}, "ground_state": {"method": "r²SCAN", "program": "our DFT code", "energy_above_hull_meV_per_atom": 13, "magnetic_order": "none"}, "notes_on_the_results": {"notes": ["The supercell has 96 atoms, and its images lie 10.6 Å apart. In that cell, at one mean-value k-point, away from Γ, VASP relaxed three starting distortions with PBEsol, in which none bound the electron, and then the likeliest of them with r²SCAN. In r²SCAN, at that k-point, the undistorted cell's lowest empty orbital is 67% on O, 22% on Al and 10% on Sr, counting only what lies within spheres about the atoms, which would miss much of it if it is s-like.", "No self-trapped electron was found. From the likeliest starting structure it spread too far to count as localised in both functionals, even when the forces that it exerts on the atoms were artificially increased. So the trapping energy is given as 0. A large polaron, wider than the cell, isn't ruled out."]}, "run_times": {"this_property": ["Our DFT code, r²SCAN single point (24 atoms, 32 k-points): 7 s on 4 vCPUs (AMD EPYC 9R45).", "Our DFT code, r²SCAN DFPT Γ-point phonons, permittivity and Born charges with their ground state (24 atoms, 32 k-points, further k-points of its own for the field's response): 2.1 min on 4 vCPUs (Intel Xeon 6975P-C).", "pydefect, finite-size charge corrections: 5 s on 4 vCPUs (AMD EPYC)."]}}